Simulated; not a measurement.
{"formula": "KAu(IO3)4", "space_group": "P1", "property": "effective masses", "method": {"name": "r²SCAN without spin–orbit coupling or phonons, as the bare bands' conductivity masses, averaged over each edge's carriers at 300 K", "program": "The DFT code and BoltzTraP2 26.3.1"}, "notes": ["A carrier's mass is the harmonic mean over directions.", "The distance to the next band is the least at one k-point, among the states within 0.1 eV of the edge.", "Spin–orbit coupling on its heavy atoms can change the masses markedly.", "Coordinates of k are in the reciprocal axes of the conventional cell.", "The remaining notes are on the crystal's structure and ground state.", "In our tests on compounds of Rh, Ir, Pd, Pt or Au with oxygen or a halogen, the gap in r²SCAN was typically 30 to 50% narrower than HSE06's, which may itself be too wide."], "caution": "Some of these results are doubtful; see the notes after them.", "structure": {"cell": {"a": 5.745, "b": 7.258, "c": 8.151, "alpha": 105.17, "beta": 93.59, "gamma": 112.18}, "sites": [["K", "1a", 0.0011, 0.0013, 0.0015], ["Au", "1a", 0.223, 0.9982, 0.4874], ["I", "1a", 0.3102, 0.6874, 0.699], ["I", "1a", 0.3171, 0.6434, 0.1785], ["I", "1a", 0.6206, 0.3458, 0.8588], ["I", "1a", 0.6921, 0.3085, 0.3505], ["O", "1a", 0.0327, 0.4028, 0.1152], ["O", "1a", 0.075, 0.7651, 0.5874], ["O", "1a", 0.1213, 0.8012, 0.2496], ["O", "1a", 0.1604, 0.6825, 0.8866], ["O", "1a", 0.2918, 0.2016, 0.7205], ["O", "1a", 0.3491, 0.231, 0.3839], ["O", "1a", 0.4494, 0.6528, 0.388], ["O", "1a", 0.4902, 0.3293, 0.0536], ["O", "1a", 0.5697, 0.9425, 0.7758], ["O", "1a", 0.6293, 0.5988, 0.8675], ["O", "1a", 0.6758, 0.0567, 0.2336], ["O", "1a", 0.8312, 0.3303, 0.564]], "relaxed_in": "r²SCAN", "starting_structure": "a calculated one from the Materials Project"}, "values": {"electron_mass_mₑ": 6.8, "electron_masses_by_direction_mₑ": {"at 3° from c": 3.8, "at 12° from the normal to the ac plane": 6.5, "at 12° from a": 38}, "electron_density_of_states_mass_mₑ": 9.7, "effective_density_of_conduction_states_at_300_K_per_cm3": 7.6e+20, "conduction_bottom_at": "zone-boundary point k = (0, 0.5, −0.5)", "distance_to_the_next_conduction_band_eV": 1.2, "hole_mass_mₑ": 7.0, "hole_masses_by_direction_mₑ": {"at 4° from c": 3.5, "at 21° from [110]": 10, "at 12° from [1−10]": 23}, "hole_density_of_states_mass_mₑ": 9.2, "effective_density_of_valence_states_at_300_K_per_cm3": 7e+20, "valence_top_at": "near k = (0.29, 0.4, −0.27)", "distance_to_the_next_valence_band_eV": 0.01}, "ground_state": {"method": "r²SCAN", "program": "dft", "energy_above_hull_meV_per_atom": 0, "magnetic_order": "none"}, "notes_on_the_results": {"notes": ["HSE06 puts the valence top at zone-boundary point k = (0.5, −0.5, 0), so the holes' masses may differ from these."], "on_the_method": {"known_error": "We have no test on bands as narrow as its electrons' and holes', whose masses depend strongly on the functional, and whose real carriers often hop as small polarons."}}, "run_times": {"this_property": ["r²SCAN single point with band energies, 5 runs (18 atoms, 36 k-points): from 23 s (bands at 99 k-points) to 52 s (bands at 320 k-points) on 16 vCPUs (AMD EPYC), summing to 2.9 min.", "r²SCAN single point with band energies (18 atoms, 36 k-points, bands at 2 k-points): 27 s on 4 vCPUs (AMD EPYC).", "BoltzTraP2, band interpolation and Boltzmann transport (18 atoms, 7 bands, 455 irreducible k-points): 10 s on 4 vCPUs (AMD EPYC).", "Together these used 49 vCPU-minutes."]}}